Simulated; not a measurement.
{"formula": "BaMgCr2O8", "space_group": "P-3m1", "property": "relaxed structure and formation energy", "method": {"name": "r²SCAN", "program": "dft", "known_error": "On oxides and halides in our tests, it missed measured formation enthalpies by 0.07 eV per atom and volumes by 1% on average. Its competing phases and elements may have used one too. Put on one zero, their energies agreed within 0.13 meV per atom in nine of ten, but about one magnetic run in fifty ended in another state."}, "notes": ["A learned potential took the relaxation's first steps, and DFT finished it. No distortion of lower symmetry was looked for, except any that an order of spins or orbitals brings, so the crystal may be unstable against one.", "The hull is built from a list of measured and predicted phases of these elements, in the same method. Most of those were relaxed by a learned potential and then loosely by DFT, which in a few left the potential's cell as it was.", "In our tests the cohesive energies of 22 transition metals missed by 0.4 eV per atom on average, and a compound carries its elements' errors in proportion.", "A label such as O1 counts that element's sites, in the structure's order.", "Our list of phases has no other structure of this formula, so none was compared.", "In a chromate or an alkali metal's vanadate, the gap in r²SCAN can be too wide, as four were by 15 to 23% in our tests."], "structure": {"cell": {"a": 5.441, "c": 7.231}, "sites": [["Ba", "1a", 0, 0, 0], ["Mg", "1b", 0, 0, 0.5], ["Cr", "2d", "1/3", "2/3", 0.2488], ["O", "2d", "1/3", "2/3", 0.0237], ["O", "6i", 0.1681, 0.8319, 0.3195]], "relaxed_in": "r²SCAN", "before_relaxation": {"source": "a calculated one from the Alexandria database", "space_group": "P-3m1", "cell": {"a": 5.516, "c": 7.369}, "sites": [["Ba", "1a", 0, 0, 0], ["Mg", "1b", 0, 0, 0.5], ["Cr", "2d", "1/3", "2/3", 0.2501], ["O", "2d", "1/3", "2/3", 0.0257], ["O", "6i", 0.1675, 0.8325, 0.3199]]}}, "values": {"formation_energy_eV_per_atom": -2.425, "energy_above_hull_meV_per_atom": 5, "cohesive_energy_eV_per_atom": 5.21, "band_gap_eV": 2.87, "gap_is_direct": true, "least_direct_gap_eV": 2.87, "density_g_per_cm3": 3.52, "volume_Å3_per_atom": 15.45, "magnetic_order": "none", "dimensions_of_bonding": 3, "is_polar": false, "nearest_neighbours_Å": {"Cr–O": 1.63, "Mg–O": 2.05, "Ba–O": 2.8}, "neighbours": {"Ba": "12 O (6 at 2.80 and 6 at 3.15 Å)", "Mg": "6 O at 2.05 Å [MgO₆ octahedron, angles 84 to 96°]", "Cr": "4 O (1 at 1.63 and 3 at 1.64 Å) [CrO₄ tetrahedron]", "O1": "1 Cr at 1.63 Å and 3 Ba at 3.15 Å", "O2": "1 Cr at 1.64 Å, 1 Mg at 2.05 Å and 1 Ba at 2.80 Å"}, "shortest_distances_of_other_pairs_Å": {"Ba–Mg": 3.62, "Ba–Cr": 3.62, "Mg–Cr": 3.63}, "lowest_mixture_of_other_formulas": [{"formula": "BaCrO4", "space_group": "Pnma", "share_of_atoms": 0.5, "formation_energy_eV_per_atom": -2.583, "structure_is_from": "the Materials Project"}, {"formula": "MgCrO4", "space_group": "Cmcm", "share_of_atoms": 0.5, "formation_energy_eV_per_atom": -2.278, "structure_is_from": "the Materials Project"}], "energy_above_that_mixture_meV_per_atom": 5}, "notes_on_the_results": {"notes": ["Through its 12 O, Ba shares faces with 2 Mg, and edges with 6 Ba and 6 Cr. Through its 6 O, Mg shares faces with 2 Ba, and corners with 6 Cr. Through its 4 O, Cr shares edges with 3 Ba, and corners with 3 Mg.", "The formation energy is relative to bcc Ba, hcp Mg, antiferromagnetic bcc Cr and O₂ molecules.", "The relaxed crystal is itself among the listed phases, one from Alexandria.", "No moments survive from a start with parallel spins.", "The band gap is direct, at Γ."]}, "run_times": {"relaxation_and_ground_state": ["The learned potential PET-OMat, first guess at the structure, which DFT may not use (12 atoms): 12 s on 4 vCPUs (AMD EPYC).", "r²SCAN single point, 2 runs (12 atoms): 8 s (240 k-points) and 14 s (72 k-points, spin-polarised) on 4 vCPUs (AMD EPYC).", "r²SCAN relaxation (12 atoms, 72 k-points, 5 steps): 11 s on 4 vCPUs (AMD EPYC).", "r²SCAN single point with band energies, 2 runs (12 atoms, 72 k-points): 10 s (bands at 38 k-points) and 14 s (bands at 7 k-points) on 4 vCPUs (AMD EPYC).", "Together these used 4.6 vCPU-minutes."]}}